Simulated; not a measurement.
{"formula": "Na3Nd2TmTe6", "space_group": "C2/m", "property": "orbital make-up of the electronic states", "method": {"name": "r²SCAN+rVV10, with Löwdin's projections of the states", "program": "our DFT code", "known_error": "In our tests on 61 crystals, our DFT code and VASP agreed within 0.05 eV on a centre and 1 point on a share nine times in ten, but another choice of orbitals often changes a share by 10 to 60% of itself, and typically moves a centre by 0.1 eV, or by 0.3 for an early metal's d and 0.7 for a metal's p."}, "notes": ["Our DFT code projects the states on free atoms' orbitals, made orthogonal by Löwdin's method, and our own script averages over energy, so counts and shares are approximate.", "A shell's centre is the mean energy of the middle 80% of its filled states, over all its element's atoms, and its marks are the means around their 10% and 90% points. Its count includes its share of the bonds, so a formally empty shell has one too.", "Energies are from the valence-band top, and states are counted down to −17 eV. A shell may have gaps between its marks, so its centre is a mean and needn't be a level. Weight in a distant band can pull a mark far out, and the centre too.", "The shares of the highest filled and the lowest empty state are means over any states that are degenerate with them. Those within 0.3 eV can differ, since a flatter band nearby can outweigh that state.", "The rest of the states lies in shells that aren't named, such as most elements' outer s, or in no orbital, as between the atoms. Most metals' empty p shells aren't projected on, so their neighbours' counts and shares take in part of that weight.", "The d shells of Nd and Tm are wide enough to take in part of the neighbours' states, so their weight in the filled states can be too high.", "These states are calculated without spin–orbit coupling, which would split Te 5p.", "The remaining notes are on the crystal's structure and ground state.", "Nd and Tm are calculated as trivalent, with their 4f electrons held in the core, so those moments and levels are left out. Their PAW files are pslibrary's, regenerated with an added f projector that was set by agreement with VASP.", "Tm's empty 4f level may really lie below the conduction band, and narrow the gap.", "The gap in r²SCAN+rVV10 is typically 20 to 30% too narrow, by our tests.", "With spin–orbit coupling a gap in r²SCAN+rVV10 is usually too narrow, so it needn't be nearer the real one than the gap without.", "The ground state's values with spin–orbit coupling are our DFT code's without it, plus the changes that VASP finds in r²SCAN, since our DFT code can't add it with our PAW files that hold 4f electrons in the core."], "caution": "The crystal's structure or ground state is in some doubt; see the notes after the results.", "structure": {"cell": {"a": 7.723, "b": 13.376, "c": 7.865, "beta": 109.14}, "sites": [["Na", "2a", 0, 0, 0], ["Na", "4g", 0, 0.3299, 0], ["Nd", "4h", 0, 0.1661, 0.5], ["Tm", "2d", 0, 0.5, 0.5], ["Te", "4i", 0.2576, 0, 0.7395], ["Te", "8j", 0.2411, 0.3385, 0.7393]], "relaxed_in": "r²SCAN+rVV10", "starting_structure": "a calculated one from the Alexandria database"}, "values": {"filled_shells": {"Nd 5d": {"electrons_per_atom": 1.9, "centre_eV": null, "lower_mark_eV": null, "upper_mark_eV": -1.1}, "Tm 5d": {"electrons_per_atom": 1.8, "centre_eV": null, "lower_mark_eV": null, "upper_mark_eV": -1.2}, "Te 5s": {"electrons_per_atom": 1.7, "centre_eV": -10.18, "lower_mark_eV": -10.5, "upper_mark_eV": -9.6}, "Te 5p": {"electrons_per_atom": 4.8, "centre_eV": -1.75, "lower_mark_eV": -2.9, "upper_mark_eV": -0.7}}, "shares_within_0.3_eV_of_the_valence_band_top_percent": {"Te 5p": 95, "Nd 5d": 2, "Tm 5d": 1, "the rest": 1}, "shares_within_0.3_eV_of_the_conduction_band_bottom_percent": {"Nd 5d": 63, "Tm 5d": 19, "Te 5p": 9, "the rest": 9}, "shares_of_the_highest_filled_state_percent": {"Te 5p": 99, "the rest": 1}, "shares_of_the_lowest_empty_state_percent": {"Nd 5d": 63, "Tm 5d": 21, "Te 5p": 7, "the rest": 9}}, "ground_state": {"method": "r²SCAN+rVV10", "program": "our DFT code", "energy_above_hull_meV_per_atom": 4, "magnetic_order_without_4f_moments": "none"}, "notes_on_the_results": {"notes": ["Part of Nd 5d lies far down, among the s bands, which pull its lower mark down to −8.2 eV, and can pull its centre too, which comes out at −2.40 eV, so neither is given as a value.", "Part of Tm 5d lies far down, among the s bands, which pull its lower mark down to −9.1 eV, and can pull its centre too, which comes out at −2.57 eV, so neither is given as a value.", "The remaining notes are on the crystal's structure and ground state.", "The ground state's band edges weren't searched for again with spin–orbit coupling, so its gap with that may be too wide."]}, "run_times": {"this_property": ["Our DFT code, r²SCAN+rVV10 single point with density of states (12 atoms, 4×4×4 k-mesh, 648-point k-mesh for the density of states): 67 s on 16 vCPUs (Intel Xeon)."]}}